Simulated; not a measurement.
{"material": "amorphous SiO₂/largely crystalline HfO₂ with an oxide layer of 50% Ra and 50% Zr, at 10.9×10¹⁴ cations/cm²", "family": "thinner and thicker dipole layers between amorphous silica and largely crystalline hafnia", "design": {"dopant": "Ra", "codopant": "Zr", "share": 50, "cations": 12}, "added_cations_1e14_per_cm2": {"Ra": 5.44, "Zr": 5.44}, "method": "Learned potentials made this structure. NEP89 quenched the two films, and PET-MAD relaxed them, and then, with every mass set to 25 u, melted the middle of the stack at 5000 K, held it at 3200 K for 4.5 ps, cooled it to 1400 K in 9 ps and then to 100 K, and relaxed it. r²SCAN at 500 eV (PAW, Γ point, dipole correction) then relaxed it for up to 12 steps, towards 0.12 eV/Å. Atoms tagged 0 stayed where the potentials put them, and those tagged 2 moved as one body. The undoped stacks' and crystalline oxides' values were calculated beforehand in the DFT code, with the same PAW files. A threshold shift is the vacuum step of a blank, which is the same stack with a layer of HfO₂, less this stack's. The blank's layer has as many cations as this one. What HSE06 adds to the blank is taken from a blank with eight. No cell was tested for whether bonds still join the silica to the hafnia.", "check_against_measurements": "At this dose the method failed its check. With La, Al and Y, mean shifts from the blank were 0.37 V off, where predicting no shift gives 0.29, though the three came out in the measured order. From the stack with no layer, which wasn't the check's zero, they were 0.20 V off. The measured values were interpolated or scaled from other doses, and the other elements and quantities are unchecked at this one. No measured shift was compared for Ra. No measured shift was compared for Zr.", "limits": "There is no silicon channel, gate metal or fixed charge, and the layer was put at the interface by hand. The potentials have no explicit long-range electrostatics. PET-MAD's energies favour large dipoles more than r²SCAN's do, so it probably exaggerates differences between layers. The slab's free faces can set its gap. The melt's height is fixed by an assumed volume for each oxide, which the added thickness mostly repeats.", "note": "This is one small glass. Its step scatters from glass to glass by 0.6 to 1.2 V, depending on the layer, so only the mean of many is a prediction. A state's shares are as the DFT code divides it among the atoms, and another division would give other shares.", "zero_of_the_shifts": "The blank only adds HfO₂ to HfO₂, which should shift nothing, yet its vacuum step lies 0.41 ± 0.05 V from that of the stack with no layer, for an unknown cause. So the zero of these shifts is unsure by about that much, and those from the blank were mostly more negative than the measured ones.", "threshold_shift_of_all_cells_V": {"mean": -0.946, "standard_error": 0.072, "cells": 127, "mean_from_the_stack_with_no_layer": -0.534}, "r2SCAN": {"vacuum_step_hafnia_less_silica_eV": -0.936, "slab_gap_eV": 3.987, "highest_filled_state_shares": {"Si": 0.0, "O": 0.94, "Hf": 0.01, "Zr": 0.01, "Ra": 0.03}, "lowest_empty_state_shares": {"Si": 0.0, "O": 0.4, "Hf": 0.58, "Zr": 0.0, "Ra": 0.01}, "threshold_shift_V": -0.678, "largest_force_left_eV_per_angstrom": 0.078, "dopants": {"Ra": {"effective_coordination_number": 5.39, "oxygen_bond_angstrom": 2.773, "share_of_its_oxygens_on_Si": 0.27, "share_of_its_oxygens_on_Hf": 0.42}, "Zr": {"effective_coordination_number": 4.69, "oxygen_bond_angstrom": 2.067, "share_of_its_oxygens_on_Si": 0.3, "share_of_its_oxygens_on_Hf": 0.3}}, "Si_O_Si_bridges": 44, "oxygens_on_one_Si": 8, "O_O_bonds": 0}, "structure_from_the_learned_potentials": {"cell_angstrom": [10.5, 10.5, 31.0], "elements": "Si O Si O O Si Si O Si O O O O Si O Si O O O O Si O Si O O Si Si Si O O O O Si O O Si O O O Si O O O Si O Si O O O O O O O Si Si O O O O O O O Si Si Si O Si O O Si O O Hf Hf Hf Hf Hf O O O Hf Hf O Hf Hf O O O O O O Hf O O O O O O Hf Hf O Hf O O O O O O Hf O O O Hf O Hf O Hf Hf O O O O O Hf O Hf O O O O O Hf Hf O Hf Hf O O O O O O O O O Zr Ra O O Ra Zr O Zr O O O Ra Ra O O O O Zr O Zr O O O Ra Ra O O O Zr", "tags": "111100101001000000000101111000010101001010100010101100110001111111110011222122222111221121121212111112121112121222121121221212121221122121112122111111111111111111111111111111", "positions_angstrom": [[6.931, 4.758, 8.967], [1.976, 0.139, 12.65], [0.745, 0.839, 11.855], [0.279, 7.096, 12.02], [0.617, 8.298, 5.682], [5.634, 7.336, 8.362], [4.786, 3.325, 10.614], [6.863, 6.361, 8.812], [9.889, 7.719, 10.78], [8.092, 10.269, 7.758], [0.619, 5.64, 5.818], [4.914, 7.91, 9.724], [3.835, 1.949, 5.192], [0.667, 4.243, 6.648], [4.625, 6.351, 7.536], [8.202, 0.136, 6.164], [4.425, 3.103, 7.433], [7.179, 9.641, 5.352], [0.771, 4.534, 8.246], [8.822, 2.155, 8.392], [4.677, 1.736, 8.272], [5.473, 4.307, 9.518], [8.435, 2.931, 7.026], [2.719, 9.339, 9.426], [4.075, 1.555, 13.131], [1.75, 6.411, 11.735], [3.62, 10.482, 12.894], [1.352, 7.004, 6.278], [7.817, 1.752, 6.041], [5.42, 7.312, 5.19], [9.778, 3.491, 6.326], [0.283, 8.859, 10.118], [3.579, 0.453, 5.835], [0.632, 2.38, 12.546], [2.006, 3.444, 6.215], [3.696, 8.658, 10.505], [9.753, 10.49, 5.683], [1.272, 7.04, 7.911], [2.926, 7.576, 11.513], [5.799, 8.831, 5.756], [4.246, 9.8, 11.517], [2.869, 7.014, 5.729], [6.111, 3.082, 11.667], [7.788, 0.97, 8.807], [6.238, 1.427, 8.596], [0.658, 9.84, 6.18], [7.943, 4.354, 10.196], [2.009, 0.063, 5.625], [8.473, 2.908, 12.485], [0.725, 9.852, 7.789], [8.051, 0.446, 10.289], [7.282, 10.346, 12.771], [3.978, 0.544, 7.413], [3.627, 3.347, 6.037], [7.532, 3.999, 11.714], [1.049, 0.774, 10.236], [5.976, 8.555, 7.35], [4.214, 4.76, 5.438], [7.401, 4.099, 7.548], [2.084, 5.438, 12.985], [9.819, 6.532, 9.643], [4.167, 2.046, 9.801], [9.788, 2.876, 13.525], [0.732, 5.962, 9.007], [8.358, 10.108, 11.642], [3.646, 3.951, 11.516], [1.198, 9.895, 9.33], [7.346, 5.261, 12.701], [4.566, 9.791, 5.274], [4.319, 6.324, 5.934], [8.55, 8.467, 11.307], [1.707, 5.732, 10.271], [6.95, 4.373, 24.278], [9.537, 2.62, 25.376], [4.286, 9.622, 25.369], [2.782, 4.396, 20.547], [9.539, 9.619, 25.374], [8.39, 0.873, 25.802], [5.54, 6.121, 23.793], [2.819, 6.122, 23.989], [1.703, 4.373, 24.28], [5.325, 6.128, 21.612], [4.187, 4.378, 21.994], [0.201, 2.745, 21.694], [9.536, 6.118, 25.376], [5.581, 4.375, 25.753], [9.473, 4.429, 21.863], [1.484, 4.384, 22.178], [0.33, 7.875, 25.742], [10.242, 9.769, 16.38], [9.118, 2.346, 20.535], [1.703, 7.873, 24.273], [9.285, 9.892, 20.51], [8.389, 4.373, 25.804], [3.47, 0.862, 18.082], [0.33, 4.368, 25.75], [3.601, 8.152, 18.274], [1.093, 0.908, 22.08], [2.629, 7.679, 19.857], [2.55, 1.026, 19.757], [4.178, 0.741, 21.303], [6.952, 7.868, 24.274], [4.24, 7.977, 21.297], [2.816, 2.625, 23.993], [6.629, 9.55, 20.14], [4.027, 5.888, 19.905], [0.655, 7.961, 18.629], [0.292, 2.615, 23.794], [5.306, 2.617, 21.574], [8.071, 6.119, 23.982], [6.686, 7.85, 22.151], [5.537, 2.631, 23.793], [6.953, 0.873, 24.275], [2.816, 9.623, 23.981], [0.444, 9.476, 21.697], [5.579, 0.874, 25.741], [7.792, 0.857, 20.137], [5.331, 9.634, 21.691], [8.39, 7.865, 25.802], [9.522, 7.894, 21.965], [8.065, 2.624, 23.988], [3.14, 7.876, 25.8], [1.428, 2.837, 20.083], [4.287, 2.624, 25.379], [1.526, 7.757, 22.113], [1.7, 0.872, 24.275], [0.784, 0.582, 18.711], [3.14, 0.871, 25.8], [8.434, 8.002, 18.47], [0.288, 9.624, 23.789], [5.58, 7.873, 25.746], [8.073, 7.931, 20.557], [8.083, 4.366, 20.378], [3.139, 4.376, 25.81], [4.288, 6.123, 25.378], [0.141, 6.154, 21.712], [5.539, 9.618, 23.786], [6.702, 0.921, 22.072], [8.679, 4.538, 18.41], [6.693, 4.325, 22.024], [0.295, 6.118, 23.796], [6.772, 6.169, 20.168], [0.33, 0.868, 25.748], [8.062, 9.62, 23.992], [6.809, 6.94, 15.189], [9.96, 6.256, 18.101], [5.795, 6.997, 17.778], [1.43, 5.939, 20.107], [6.012, 1.259, 15.345], [10.261, 2.584, 17.195], [2.88, 3.387, 13.339], [2.489, 6.837, 15.353], [8.062, 5.492, 14.69], [3.943, 9.499, 14.103], [0.932, 5.138, 17.311], [1.885, 3.643, 15.052], [2.419, 9.418, 16.319], [4.675, 6.91, 13.628], [9.937, 4.437, 14.032], [7.132, 3.86, 15.209], [9.568, 6.285, 15.972], [9.273, 6.217, 20.162], [1.095, 5.504, 15.31], [8.276, 0.614, 18.239], [6.058, 2.528, 13.968], [4.578, 3.853, 14.253], [9.49, 1.86, 14.702], [6.634, 2.643, 19.955], [5.23, 2.565, 17.5], [7.955, 9.888, 15.155], [3.954, 2.848, 19.946], [9.85, 0.097, 12.182], [2.052, 9.584, 20.411], [9.918, 9.662, 18.263]]}, "structure_after_r2SCAN": {"cell_angstrom": [10.5, 10.5, 31.0], "elements": "Si O Si O O Si Si O Si O O O O Si O Si O O O O Si O Si O O Si Si Si O O O O Si O O Si O O O Si O O O Si O Si O O O O O O O Si Si O O O O O O O Si Si Si O Si O O Si O O Hf Hf Hf Hf Hf O O O Hf Hf O Hf Hf O O O O O O Hf O O O O O O Hf Hf O Hf O O O O O O Hf O O O Hf O Hf O Hf Hf O O O O O Hf O Hf O O O O O Hf Hf O Hf Hf O O O O O O O O O Zr Ra O O Ra Zr O Zr O O O Ra Ra O O O O Zr O Zr O O O Ra Ra O O O Zr", "tags": "111100101001000000000101111000010101001010100010101100110001111111110011222122222111221121121212111112121112121222121121221212121221122121112122111111111111111111111111111111", "positions_angstrom": [[6.98, 4.767, 8.968], [2.088, -0.079, 12.598], [0.921, 0.718, 11.801], [0.337, 7.094, 12.037], [0.617, 8.298, 5.682], [5.634, 7.336, 8.362], [4.938, 3.282, 10.62], [6.863, 6.361, 8.812], [9.894, 7.719, 10.842], [8.092, 10.269, 7.758], [0.619, 5.64, 5.818], [4.941, 7.819, 9.729], [3.835, 1.949, 5.192], [0.667, 4.243, 6.648], [4.625, 6.351, 7.536], [8.202, 0.136, 6.164], [4.425, 3.103, 7.433], [7.179, 9.641, 5.352], [0.771, 4.534, 8.246], [8.822, 2.155, 8.392], [4.677, 1.736, 8.272], [5.535, 4.299, 9.513], [8.435, 2.931, 7.026], [2.7, 9.114, 9.356], [4.256, 1.289, 13.024], [1.785, 6.335, 11.756], [3.739, 10.249, 12.789], [1.352, 7.004, 6.278], [7.817, 1.752, 6.041], [5.42, 7.312, 5.19], [9.778, 3.491, 6.326], [0.229, 8.855, 10.096], [3.579, 0.453, 5.835], [0.888, 2.249, 12.437], [2.006, 3.444, 6.215], [3.7, 8.529, 10.475], [9.753, 10.49, 5.683], [1.272, 7.04, 7.911], [2.979, 7.482, 11.528], [5.799, 8.831, 5.756], [4.311, 9.73, 11.343], [2.869, 7.014, 5.729], [6.312, 2.936, 11.546], [7.788, 0.97, 8.807], [6.238, 1.427, 8.596], [0.658, 9.84, 6.18], [8.049, 4.328, 10.108], [2.009, 0.063, 5.625], [8.772, 2.782, 12.227], [0.725, 9.852, 7.789], [8.075, 0.405, 10.26], [7.406, 10.665, 12.779], [3.978, 0.544, 7.413], [3.627, 3.347, 6.037], [7.725, 3.863, 11.622], [1.226, 0.684, 10.184], [5.976, 8.555, 7.35], [4.214, 4.76, 5.438], [7.401, 4.099, 7.548], [2.133, 5.318, 12.944], [9.822, 6.535, 9.687], [4.2, 2.057, 9.807], [10.003, 2.685, 13.364], [0.725, 5.961, 9.022], [8.447, 10.192, 11.657], [3.895, 3.963, 11.593], [1.236, 9.798, 9.308], [7.558, 5.117, 12.614], [4.566, 9.791, 5.274], [4.319, 6.324, 5.934], [8.579, 8.509, 11.443], [1.712, 5.704, 10.265], [7.161, 3.918, 24.01], [9.749, 2.164, 25.108], [4.498, 9.167, 25.101], [3.005, 3.964, 20.301], [9.751, 9.164, 25.106], [8.602, 0.418, 25.534], [5.752, 5.665, 23.525], [3.03, 5.666, 23.721], [1.915, 3.917, 24.012], [5.533, 5.699, 21.336], [4.413, 3.951, 21.751], [0.422, 2.288, 21.402], [9.748, 5.663, 25.108], [5.792, 3.92, 25.485], [9.707, 3.964, 21.6], [1.71, 3.918, 21.928], [0.542, 7.419, 25.474], [10.434, 9.318, 16.178], [9.333, 1.891, 20.26], [1.915, 7.418, 24.005], [9.478, 9.484, 20.29], [8.6, 3.917, 25.536], [3.742, 0.498, 17.844], [0.541, 3.913, 25.482], [3.791, 7.811, 18.095], [1.296, 0.465, 21.84], [2.822, 7.257, 19.617], [2.813, 0.604, 19.49], [4.417, 0.317, 21.075], [7.164, 7.412, 24.006], [4.465, 7.525, 21.094], [3.028, 2.169, 23.724], [6.826, 9.092, 19.868], [4.229, 5.472, 19.654], [0.85, 7.558, 18.588], [0.503, 2.159, 23.526], [5.531, 2.177, 21.303], [8.282, 5.663, 23.714], [6.916, 7.412, 21.902], [5.749, 2.175, 23.525], [7.165, 0.417, 24.006], [3.028, 9.168, 23.713], [0.685, 9.041, 21.411], [5.791, 0.419, 25.473], [7.99, 0.418, 19.841], [5.543, 9.19, 21.423], [8.602, 7.41, 25.534], [9.763, 7.467, 21.707], [8.277, 2.169, 23.72], [3.351, 7.421, 25.532], [1.649, 2.411, 19.808], [4.498, 2.169, 25.111], [1.746, 7.306, 21.864], [1.912, 0.417, 24.007], [1.046, 0.117, 18.498], [3.351, 0.416, 25.532], [8.673, 7.578, 18.255], [0.5, 9.168, 23.521], [5.792, 7.418, 25.477], [8.301, 7.504, 20.319], [8.293, 3.911, 20.136], [3.351, 3.92, 25.542], [4.5, 5.668, 25.11], [0.358, 5.705, 21.451], [5.751, 9.163, 23.518], [6.928, 0.464, 21.814], [8.871, 4.131, 18.174], [6.924, 3.868, 21.782], [0.507, 5.662, 23.528], [6.977, 5.716, 19.926], [0.542, 0.412, 25.48], [8.274, 9.164, 23.724], [6.991, 6.574, 15.112], [10.137, 5.828, 17.926], [6.001, 6.731, 17.626], [1.628, 5.471, 19.872], [6.212, 0.85, 15.293], [10.488, 2.164, 16.976], [3.171, 3.127, 13.329], [2.704, 6.506, 15.314], [8.245, 5.145, 14.6], [4.117, 9.203, 13.91], [1.117, 4.742, 17.172], [2.083, 3.356, 14.943], [2.632, 9.129, 16.124], [4.799, 6.521, 13.517], [10.14, 4.219, 13.906], [7.406, 3.418, 14.949], [9.792, 5.991, 15.836], [9.45, 5.767, 19.969], [1.281, 5.231, 15.189], [8.489, 0.142, 17.967], [6.365, 1.964, 13.817], [4.856, 3.44, 14.236], [9.71, 1.607, 14.476], [6.85, 2.213, 19.694], [5.41, 2.373, 17.244], [8.126, 9.434, 15.082], [4.18, 2.42, 19.719], [9.975, 0.068, 12.092], [2.356, 9.174, 20.233], [10.158, 9.23, 18.056]]}, "run_times": ["melt and quench of 2 cells with the learned potential PET-MAD, 64 runs (174 atoms): 2,303 to 6,166 s each on 4 vCPUs (AMD EPYC, Intel Xeon).", "r²SCAN relaxation, 127 runs (174 atoms): 258 to 2,136 s each on 16 vCPUs (AMD EPYC, Intel Xeon).", "HSE06 single point, 4 runs (174 atoms): 678 to 1,135 s each on 16 vCPUs (AMD EPYC)."]}